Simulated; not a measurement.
{"material": "amorphous Al₀.₅Ta₀.₅O₁.₂₂N₀.₅₂ on 4H-SiC", "family": "amorphous insulators on GaN and silicon carbide", "design": {"channel": "4H-SiC", "host": "Al", "guest": "Ta", "share": 0.5, "nitrogen": 0.3}, "what": "band alignment of amorphous Al₀.₅Ta₀.₅O₁.₂₂N₀.₅₂ on 4H-SiC(0001)", "method": "The line-up is the mean of 10 stacks in r²SCAN, and the insulator's edges are the median of 6 vibrating cells in dielectric-dependent PBE0. All were quenched with the learned potential PET-MAD. The channel's edges are HSE06's, with spin–orbit coupling. The code is our DFT code, but for the channel's lattice and spin–orbit shift and the permittivity, which are VASP's. The interfaces are abrupt, with no interlayer. A stack has a gap if r²SCAN gives it over 0.3 eV at its one k-point. The others are averaged in, and the barriers are unsound if they are the majority. The optical permittivity is from r²SCAN in VASP.", "check_against_measurements": {"summary": "Barriers for holes were compared with 18 photoemission values from three groups, mostly of simple oxides on GaN. A change of insulator within one group's values was 0.63 eV off, against 1.03 eV for predicting no change, but among the metal oxides alone it was hardly better than predicting no change. Barriers for electrons failed the same check (1.6 eV off, no better than no change), and oxynitrides, the interface's own dipole and the other properties are unchecked.", "properties": {"barrier for holes": {"bar": "missed, with an error in a change of 0.63 eV, where 0.5 was allowed and predicting no change gives 1.03", "least_change_taken_as_resolved": "0.65 eV"}}, "failed": {"barrier for electrons": "an error in a change of 1.63 eV, against a bar of 0.50 and 1.60 for predicting no change"}}, "known_limit": "Against 12 measured cases on GaN and SiC, ten of this method's conduction edges were within about 0.8 eV, as often high as low. MgO's was about 3 eV too low, and that of an oxide of Al and Ti 1.5 eV too high. So a change in the barrier for electrons between insulators was no better than predicting none.", "caveats": ["By our own rule, a cell is partly crystallised if its cations' strongest Bragg peak is over half a perfect crystal's. Glassy ones have 0.15 to 0.4 of it, and some lie between.", "The hybrid's gaps of these glasses can miss those of real films by about 2 eV either way. Silica's is 9.9 eV against a measured 8.9 (Afanas'ev and Stesmans, 2000), and MgO's barriers on GaN are 2.3 eV for holes and 0.1 for electrons, against a measured 1.2 and 2.8 (Supardan and colleagues, 2019)."], "against_photoemission": "This very pair wasn't compared. In the check's Al₂O₃ on 4H-SiC, the insulator's conduction edge over the channel's valence edge is 0.82 eV below one group's measured value, and the barrier for holes is 0.71 eV above one group's measured value. In the check's Al₂Hf₂O₇ on 4H-SiC, the insulator's conduction edge over the channel's valence edge is 0.24 eV below one group's measured value, and the barrier for holes is 1.01 eV above one group's measured value. Nitrogen moves the valence edge, and this design may miss by another amount.", "percent_of_stacks_with_a_gap": 100.0, "channel_gap_ev": 3.137, "values": {"electron_barrier_ev": -0.135, "hole_barrier_ev": 1.476, "insulator_gap_ev": 4.478, "density_g_cm3": 5.916, "optical_permittivity": 4.108}, "standard_errors_of_sampling": {"electron_barrier_ev": 0.178, "hole_barrier_ev": 0.081, "insulator_gap_ev": 0.164, "density_g_cm3": 0.078, "optical_permittivity": 0.072}, "partly_crystallised_but_counted_with_the_rest": {"stacks": "0 of 10", "cells_of_the_glass": "0 of 6"}, "definitions": "The barrier for holes is the channel's valence edge less the insulator's, and that for electrons is the insulator's conduction edge less the channel's. By our own rule, the glass's valence edge passes over one filled level for every 20 anions, which in oxides usually puts it 0.2 to 0.7 eV under the highest, and with nitrogen can put it further. Its conduction edge passes over up to as many empty levels that are spread over fewer than ten atoms.", "run_times": ["r²SCAN and HSE06 on the channel's crystal in our DFT code (8 atoms): 8 s on 16 vCPUs (Intel Xeon).", "melt, quench and vibrations of the glass with PET-MAD, 6 runs (115 atoms): 1,092 to 2,468 s each on 4 vCPUs (AMD EPYC, Intel Xeon).", "r²SCAN relaxation of the glass in our DFT code, 6 runs (115 atoms): 115 to 683 s each on 16 vCPUs (AMD EPYC).", "levels of the glass in our DFT code, once with HSE06 and twice with dielectric-dependent PBE0, 6 runs (115 atoms): 207 to 1,092 s each on 16 vCPUs (AMD EPYC).", "melt and quench of the insulator on the channel with PET-MAD, 10 runs (288 atoms): 711 to 1,909 s each on 16 vCPUs (AMD EPYC, Intel Xeon).", "r²SCAN relaxation of the stack in our DFT code, 10 runs (384 atoms): 188 to 749 s each on 16 vCPUs (AMD EPYC, Intel Xeon)."]}